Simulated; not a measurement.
{"formula": "LuP3O9", "space_group": "Cc", "property": "dielectric response", "method": {"name": "r²SCAN perturbation theory, at 0 K", "program": "dft", "known_error": "In our tests against measurements, in r²SCAN, electronic permittivities of main-group and closed-shell compounds were typically 4% too high (65 crystals), and static ones under 20 were 4% off (85, mostly measured at room temperature)."}, "notes": ["The indices and the reflectance, at normal incidence, hold well below the gap and above the vibrations, and the polarisability is by Clausius and Mossotti's relation. A single permittivity is a mean over directions, and the single index and the reflectance follow from the mean electronic permittivity. The principal indices are listed lowest first, and the birefringence is their spread.", "Tensors have x along a and y in the plane of a and b, and a Born tensor is that of the atom at its site's listed position, with a row for each direction of the field. An element's sites are numbered in the structure's order.", "The listed frequencies are harmonic, at Γ and transverse, with each degenerate set given once. Stability away from Γ wasn't calculated.", "The static permittivity is for a cell that keeps its shape, so it leaves out any part from a piezoelectric strain.", "The remaining notes are on the crystal's structure and ground state.", "The gap in r²SCAN is typically 20 to 30% too narrow, by our tests."], "caution": "The crystal's structure or ground state is in some doubt; see the notes after the results.", "values": {"static_permittivity": 5.62, "electronic_permittivity": 2.47, "ionic_permittivity": 3.15, "refractive_index": 1.57, "principal_refractive_indices": [1.563, 1.57, 1.585], "birefringence": 0.022, "reflectance_below_the_gap": 0.05, "electronic_polarisability_Å3_per_formula_unit": 14.6, "static_permittivity_tensor": [[5.65, 0, -0.06], [0, 5.76, 0], [-0.06, 0, 5.45]], "electronic_permittivity_tensor": [[2.51, 0, -0.02], [0, 2.46, 0], [-0.02, 0, 2.45]], "born_charges_e": [{"site": "Lu", "mean": 4.0, "tensor": [[4.19, -0.09, -0.37], [-0.04, 3.91, 0.04], [0.42, 0.13, 3.91]]}, {"site": "P1", "mean": 3.79, "tensor": [[3.88, 0.11, 0.26], [-0.04, 3.65, -0.29], [-0.55, 0.47, 3.83]]}, {"site": "P2", "mean": 3.8, "tensor": [[3.82, -0.35, 0.1], [0.43, 4.2, 0.08], [0.06, -0.21, 3.4]]}, {"site": "P3", "mean": 3.81, "tensor": [[3.83, 0.59, -0.05], [-0.35, 3.67, -0.23], [-0.38, 0.07, 3.92]]}, {"site": "O1", "mean": -1.68, "tensor": [[-2.57, -0.64, 0.57], [-0.59, -1.22, 0.24], [0.55, 0.13, -1.27]]}, {"site": "O2", "mean": -1.67, "tensor": [[-1.14, -0.05, -0.01], [0.01, -1.73, -0.9], [0.13, -0.94, -2.15]]}, {"site": "O3", "mean": -1.67, "tensor": [[-1.57, 0.51, -0.7], [0.62, -1.71, 0.72], [-0.65, 0.56, -1.72]]}, {"site": "O4", "mean": -1.8, "tensor": [[-1.13, 0.25, -0.57], [0.34, -1.41, 0.95], [-0.49, 0.91, -2.87]]}, {"site": "O5", "mean": -1.77, "tensor": [[-1.93, 1.19, 0.19], [1.04, -2.26, -0.28], [0.36, -0.43, -1.12]]}, {"site": "O6", "mean": -1.81, "tensor": [[-2.05, -1.14, 0.48], [-1.12, -2.29, 0.47], [0.57, 0.53, -1.09]]}, {"site": "O7", "mean": -1.67, "tensor": [[-1.52, -0.6, -0.5], [-0.61, -1.91, -0.73], [-0.58, -0.69, -1.56]]}, {"site": "O8", "mean": -1.66, "tensor": [[-1.19, 0.04, 0.05], [-0.11, -1.77, 0.88], [0.12, 0.89, -2.01]]}, {"site": "O9", "mean": -1.67, "tensor": [[-2.62, 0.35, 0.54], [0.47, -1.12, -0.17], [0.45, -0.19, -1.27]]}], "infrared_active_frequencies_cm-1": [61, 77, 78, 88, 98, 104, 108, 112, 116, 130, 141, 143, 157, 157, 181, 199, 204, 209, 212, 228, 234, 237, 248, 269, 278, 292, 301, 322, 334, 342, 351, 355, 370, 392, 395, 408, 427, 436, 458, 470, 474, 495, 500, 510, 516, 528, 531, 549, 552, 586, 586, 670, 699, 713, 738, 759, 783, 940, 988, 1008, 1050, 1085, 1089, 1121, 1123, 1130, 1168, 1170, 1201, 1228, 1239, 1239, 1245, 1251, 1329], "permittivity_that_each_adds": [0.01, 0.03, 0.01, 0.05, 0.01, 0.12, 0.03, 0.06, 0.0, 0.01, 0.01, 0.03, 0.05, 0.19, 0.22, 0.05, 0.32, 0.01, 0.27, 0.08, 0.05, 0.12, 0.03, 0.03, 0.0, 0.01, 0.01, 0.0, 0.01, 0.0, 0.0, 0.0, 0.01, 0.06, 0.06, 0.01, 0.02, 0.02, 0.0, 0.2, 0.0, 0.01, 0.14, 0.0, 0.03, 0.0, 0.07, 0.01, 0.0, 0.02, 0.0, 0.01, 0.02, 0.0, 0.01, 0.01, 0.0, 0.1, 0.02, 0.11, 0.02, 0.12, 0.04, 0.0, 0.0, 0.0, 0.0, 0.0, 0.01, 0.09, 0.02, 0.0, 0.03, 0.04, 0.0], "other_optical_frequencies_cm-1": [], "highest_polar_longitudinal_frequency_cm-1": 1332}, "structure": {"cell": {"a": 14.032, "b": 6.687, "c": 9.972, "beta": 127.51}, "sites": [["Lu", "4a", 0, 0.2338, 0], ["P", "4a", 0.1499, 0.4129, 0.8336], ["P", "4a", 0.2574, 0.0778, 0.773], ["P", "4a", 0.3497, 0.3951, 0.6651], ["O", "4a", 0.0626, 0.3226, 0.8542], ["O", "4a", 0.1024, 0.4863, 0.1709], ["O", "4a", 0.1359, -0.0075, 0.1275], ["O", "4a", 0.2291, 0.4289, 0.4798], ["O", "4a", 0.2476, 0.2489, 0.876], ["O", "4a", 0.3213, 0.1828, 0.7037], ["O", "4a", 0.3441, 0.0718, 0.3988], ["O", "4a", 0.3633, 0.4531, 0.285], ["O", "4a", 0.4524, 0.3716, 0.6594]], "relaxed_in": "r²SCAN", "starting_structure": "a calculated one from the Materials Project"}, "ground_state": {"method": "r²SCAN", "program": "dft", "energy_above_hull_meV_per_atom": 11, "magnetic_order": "none"}, "notes_on_the_results": {"notes": ["Of the 3.15 that the ions add to the mean permittivity, 0.32 comes from the vibration at 204 cm⁻¹ (kinetic energy 58% O, 28% Lu and 14% P) and 0.27 from that at 212 cm⁻¹ (62% O, 25% Lu and 14% P). The lowest vibration that adds 0.1 or more is at 104 cm⁻¹ (50% O, 26% P and 24% Lu), and adds 0.12. The polar vibrations' mean frequency, weighted by what each adds and taken over inverse squares, is 220 cm⁻¹. That leaves out those under 98 cm⁻¹, which together add only 0.10.", "The lowest optical vibration's kinetic energy is 66% O and 27% Lu, and the highest one's 59% O and 41% P.", "The remaining notes are on the crystal's structure and ground state.", "The crystal lies 11 meV per atom above another structure of this formula, one from the Materials Project in space group P2_1/m."]}, "run_times": {"this_property": ["r²SCAN DFPT Γ-point phonons, permittivity and Born charges with their ground state (26 atoms, 30 k-points, further k-points of its own for the field's response): 2.1 min on 16 vCPUs (AMD EPYC)."]}}